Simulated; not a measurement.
{"formula": "CoRh4ZnGa2", "space_group": "P4/mmm", "property": "magnetocrystalline anisotropy and orbital moments", "method": {"name": "r²SCAN with spin–orbit coupling, in the projected form, by second variation, summed by tetrahedra", "program": "dft", "known_error": "On 20 ferromagnetic metals in our tests, given their measured structures and orders, it had the measured easy direction for 16 and the anisotropy constant within a factor of two for 10, but another order can reverse its sign. r²SCAN has no unique form for spins that can tilt. On 60 random magnets with small cells, in the DFT code but with smearing, older PAW data and coarser k-meshes, the spin–orbit part in its multicollinear form, which we trust less, differed from the projected form's by a median of 21%, and had the other sign for 6. In the projected form, second variation came within 10% of self-consistent runs for 56 of the 58 of those that had both."}, "notes": ["The anisotropy field is 2K/M, the magnetic hardness is √(K/μ₀M²), and the bound on the energy product is for a coercivity as large as that field.", "The anisotropy is for 0 K, and includes the dipolar energy. We haven't tested the orbital moments against measurements.", "The remaining notes are on the crystal's structure and ground state.", "r²SCAN puts the magnetic metals Cr, Fe and Co too low in energy beside many of their compounds, so one that has been made can seem unstable, most of all where that element is among its competing phases.", "r²SCAN can give a metal moments that are too large, or that the real one lacks, and can choose the wrong order."], "caution": "Some of these results are doubtful; see the notes after them.", "values": {"anisotropy_constant_MJ_per_m3": 0.35, "anisotropy_energy_meV_per_magnetic_atom": 0.23, "easy_axis": "c", "direction_is_clear_of_the_k_point_error": true, "anisotropy_field_T": 2.4, "magnetic_hardness_parameter": 1.82, "bound_on_the_energy_product_kJ_per_m3": 26, "spin_magnetisation_T": 0.36, "orbital_moments_μB": {"spins along c": {"Co": 0.092, "Rh": 0.016}, "spins along a": {"Co": 0.093, "Rh": 0.01}}}, "structure": {"cell": {"a": 4.228, "c": 5.936}, "sites": [["Co", "1a", 0, 0, 0], ["Rh", "4i", 0, 0.5, 0.2477], ["Zn", "1d", 0.5, 0.5, 0.5], ["Ga", "1b", 0, 0, 0.5], ["Ga", "1c", 0.5, 0.5, 0]], "relaxed_in": "r²SCAN", "starting_structure": "a calculated one from the Open Quantum Materials Database"}, "ground_state": {"method": "r²SCAN", "program": "dft", "energy_above_hull_meV_per_atom": 18, "magnetic_order": "ferromagnetic"}, "notes_on_the_results": {"notes": ["Spin–orbit coupling is added to the collinear state by second variation. In r²SCAN the spin moments within atomic spheres are Co 2.30, Rh 0.30 μB.", "The easy axis is c. Spins at right angles to it, along a, cost 0.229 meV per magnetic atom more, so K = 0.346 MJ/m³, to within about 0.049 from the k-points and how they are summed.", "In meV per magnetic atom, the energy along a less that along c is made of +0.261 from spin–orbit coupling in second variation with smearing, −0.025 from removing the smearing and −0.007 from the dipolar fields between the atoms (without a sample's shape). Half the change in each element's spin–orbit energy is Co −0.523, Rh +0.734, Zn −0.002, Ga +0.025. That splits what two elements cause together equally between them, and would add up to the first part if second order were exact.", "Orbital moments are means over a site's atoms, projected on orthogonalised (Löwdin) atomic orbitals, in second variation, and positive where parallel to the atom's spin.", "The elements' parts nearly cancel, so second variation may be far off a self-consistent result.", "The dipolar part is summed over the spin density of the run without spin–orbit coupling. It leaves out each atom's field on itself, taking an atom to be all the points that lie nearest to it. With touching spheres as the atoms, it would be −0.008 meV per magnetic atom, in place of −0.007.", "In its projected form, r²SCAN sees the spin density only along the direction that is being tested, so a tilt of the spins away from that direction has no exchange field.", "By the DFT code's own check, the state without spin–orbit coupling may be unstable. No lower one was sought, and it could have another anisotropy.", "The finest k-mesh has 4,536 points. The directions' energies are summed on it by tetrahedra, which have no smearing but converge more slowly with the k-mesh. The density, the spin and orbital moments and the elements' shares have a Gaussian smearing of 0.1 eV. The PAW data and the cutoff, of 561 eV, are the defaults of the DFT code."]}, "run_times": {"this_property": ["r²SCAN single point (8 atoms, 567 k-points, spin-polarised): 62 s on 4 vCPUs (Intel Xeon).", "NumPy and SciPy, dipolar sum over the spin density: 7 s on 4 vCPUs (Intel Xeon).", "r²SCAN single point with force-theorem magnetic anisotropy, continued from the converged state (8 atoms, 567 k-points, 4,536-point k-mesh for the non-self-consistent bands, spin-polarised): 8.6 min on 4 vCPUs (Intel Xeon).", "Together these used 39 vCPU-minutes."]}}